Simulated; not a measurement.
{"formula": "BaSr2Ga2Al3", "space_group": "P6_3/mmc", "property": "electric field gradients and quadrupole couplings", "method": {"name": "r²SCAN", "program": "dft", "known_error": "In our tests on 74 crystals, 83 quadrupole couplings of various elements lay typically 10% from the measured ones, and within 25% four times in five, though small ones can be far off."}, "notes": ["The gradients are for atoms at rest. Vzz is the tensor's principal value of largest size. A coupling is the size of eQVzz/h, for the isotope's tabulated quadrupole moment Q (Stone, IAEA, INDC(NDS)-0833, 2021)."], "caution": "Some of these results are doubtful; see the notes after them.", "structure": {"cell": {"a": 5.795, "c": 14.4}, "sites": [["Ba", "2a", 0, 0, 0], ["Sr", "4f", "1/3", "2/3", 0.1231], ["Ga", "4f", "1/3", "2/3", 0.6074], ["Al", "6h", 0.8381, 0.6762, 0.25]], "relaxed_in": "r²SCAN", "starting_structure": "a calculated one, made by putting other elements into a structure from the Materials Project or the Crystallography Open Database and relaxing it with the learned potential PET-OMat"}, "values": {"sites": {"Ba": {"Vzz_1e21_V_per_m2": -2.44, "asymmetry": 0.0, "isotope": "137Ba", "quadrupole_coupling_size_MHz": 13.9, "highest_NQR_line_MHz": 6.96}, "Sr": {"Vzz_1e21_V_per_m2": 0.07, "asymmetry": 0.0, "isotope": "87Sr", "quadrupole_coupling_size_MHz": 0.537, "highest_NQR_line_MHz": 0.09}, "Ga": {"Vzz_1e21_V_per_m2": -3.12, "asymmetry": 0.0, "isotope": "69Ga", "quadrupole_coupling_size_MHz": 12.9, "highest_NQR_line_MHz": 6.44}, "Al": {"Vzz_1e21_V_per_m2": 0.76, "asymmetry": 0.05, "Vzz_axis": "at right angles to c", "isotope": "27Al", "quadrupole_coupling_size_MHz": 2.69, "highest_NQR_line_MHz": 0.807}}}, "ground_state": {"method": "r²SCAN", "program": "dft", "energy_above_hull_meV_per_atom": 0, "magnetic_order": "none"}, "notes_on_the_results": {"notes": ["Among the atoms of Al, Vzz lies along 3 different directions.", "By Löwdin's projections, Al's p orbital along the axis of Vzz holds 0.64 electrons, and the two across it 0.76 each on average. These counts move charge from anions to cations, so they compare only between sites with like neighbours, and to about 0.03 electron. In our tests an imbalance of under 0.2 electron followed the gradient poorly.", "At Ba, Sr and Ga, a coarser mesh of k-points may change the gradient by up to a quarter, or by 0.04 × 10²¹ V/m² where it is small."]}, "run_times": {"this_property": ["r²SCAN single point with electric field gradients, 2 runs (16 atoms): 8 s (324 k-points) and 13 s (605 k-points) on 16 vCPUs (AMD EPYC).", "r²SCAN single point (16 atoms, 324 k-points): 13 s on 16 vCPUs (AMD EPYC).", "Together these used 9.1 vCPU-minutes."]}}